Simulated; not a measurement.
{"formula": "AgH3F6", "space_group": "P-1", "property": "electric field gradients and quadrupole couplings", "method": {"name": "r²SCAN+rVV10", "program": "dft", "known_error": "In our tests on 74 crystals, 83 quadrupole couplings of various elements lay typically 10% from the measured ones, and within 25% four times in five, though small ones can be far off."}, "notes": ["The gradients are for atoms at rest. Vzz is the tensor's principal value of largest size. A coupling is the size of eQVzz/h, for the isotope's tabulated quadrupole moment Q (Stone, IAEA, INDC(NDS)-0833, 2021). A site's number counts its element's sites in the structure's order.", "Our tests had no ²H.", "The remaining notes are on the crystal's structure and ground state.", "In our tests on oxides and fluorides of Cu or Ag that is beyond divalent, the gap in r²SCAN+rVV10 was typically 45 to 65% narrower than HSE06's, which may itself be too wide."], "values": {"sites": {"Ag1": {"Vzz_1e21_V_per_m2": -25.2, "asymmetry": 0.45}, "Ag2": {"Vzz_1e21_V_per_m2": -24.9, "asymmetry": 0.32}, "H1": {"Vzz_1e21_V_per_m2": 3.27, "asymmetry": 0.02, "Vzz_axis": "towards a neighbouring F", "isotope": "2H", "quadrupole_coupling_size_MHz": 0.226, "highest_NQR_line_MHz": 0.171}, "H2": {"Vzz_1e21_V_per_m2": 3.3, "asymmetry": 0.01, "Vzz_axis": "towards a neighbouring F", "isotope": "2H", "quadrupole_coupling_size_MHz": 0.228, "highest_NQR_line_MHz": 0.172}, "H3": {"Vzz_1e21_V_per_m2": 3.29, "asymmetry": 0.02, "Vzz_axis": "towards a neighbouring F", "isotope": "2H", "quadrupole_coupling_size_MHz": 0.228, "highest_NQR_line_MHz": 0.172}, "F1": {"Vzz_1e21_V_per_m2": 24.7, "asymmetry": 0.17}, "F2": {"Vzz_1e21_V_per_m2": 21.1, "asymmetry": 0.11}, "F3": {"Vzz_1e21_V_per_m2": 26.0, "asymmetry": 0.04}, "F4": {"Vzz_1e21_V_per_m2": 21.0, "asymmetry": 0.16}, "F5": {"Vzz_1e21_V_per_m2": 20.7, "asymmetry": 0.23}, "F6": {"Vzz_1e21_V_per_m2": 20.4, "asymmetry": 0.64}}}, "structure": {"cell": {"a": 5.137, "b": 5.836, "c": 7.273, "alpha": 95.41, "beta": 98.79, "gamma": 98.04}, "sites": [["Ag", "1a", 0, 0, 0], ["Ag", "1e", -0.5, -0.5, 0], ["H", "2i", -0.0068, 0.5058, 0.3069], ["H", "2i", 0.2553, 1.0047, 0.6185], ["H", "2i", 0.7514, 0.7377, 0.5803], ["F", "2i", 0.2837, 0.4228, 0.7588], ["F", "2i", 0.2091, -0.0829, 0.717], ["F", "2i", 0.1525, 0.7304, 0.0541], ["F", "2i", 0.173, 0.4944, 0.3608], ["F", "2i", 0.3102, 0.1186, 0.4437], ["F", "2i", 0.3572, 0.1986, 0.0795]], "relaxed_in": "r²SCAN+rVV10", "starting_structure": "a calculated one from the Alexandria database"}, "ground_state": {"method": "r²SCAN+rVV10", "program": "dft", "energy_above_hull_meV_per_atom": 27, "magnetic_order": "none"}, "run_times": {"this_property": ["r²SCAN+rVV10 single point with electric field gradients (20 atoms, 200 k-points): 19 s on 16 vCPUs (Intel Xeon)."]}}